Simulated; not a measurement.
{"formula": "TiTa6Nb", "space_group": "Amm2", "property": "orbital make-up of the electronic states", "method": {"name": "r²SCAN, with Löwdin's projections of the states", "program": "our DFT code", "known_error": "In our tests on 61 crystals, our DFT code and VASP agreed within 0.05 eV on a centre and 1 point on a share nine times in ten, but another choice of orbitals often changes a share by 10 to 60% of itself, and typically moves a centre by 0.1 eV, or by 0.3 for an early metal's d and 0.7 for a metal's p."}, "notes": ["Our DFT code projects the states on free atoms' orbitals, made orthogonal by Löwdin's method, and our own script averages over energy, so counts and shares are approximate.", "A shell's centre is the mean energy of the middle 80% of its filled states, over all its element's atoms, and its marks are the means around their 10% and 90% points. Its count includes its share of the bonds, so a formally empty shell has one too.", "Energies are from the Fermi level, and states are counted down to −17 eV. A shell may have gaps between its marks, so its centre is a mean and needn't be a level. Weight in a distant band can pull a mark far out, and the centre too.", "Densities of states are of both spins, and are converged to about 5%, except beside narrow peaks and in dips. Those at the Fermi level are averaged over about 0.1 eV, so beside a steep edge they take in its tail.", "The rest of the states lies in shells that aren't named, such as most elements' outer s, or in no orbital, as between the atoms. Most metals' empty p shells aren't projected on, so their neighbours' counts and shares take in part of that weight.", "These states are calculated without spin–orbit coupling, which would split Ta 5d.", "The remaining notes are on the crystal's structure and ground state.", "r²SCAN can give a metal moments that are too large, or that the real one lacks, and can choose the wrong order."], "structure": {"cell": {"a": 3.3, "b": 9.328, "c": 9.327}, "sites": [["Ti", "2a", 0, 0, 0], ["Ta", "2a", 0, 0, 0.4982], ["Ta", "2b", 0.5, 0, 0.7472], ["Ta", "4d", 0, 0.2496, 0.2494], ["Ta", "4e", 0.5, 0.2485, 0.4995], ["Nb", "2b", 0.5, 0, 0.2502]], "relaxed_in": "r²SCAN", "starting_structure": "a calculated one from the Alexandria database"}, "values": {"filled_shells": {"Ti 3d": {"electrons_per_atom": 2.8, "centre_eV": -1.18, "lower_mark_eV": -3.1, "upper_mark_eV": -0.2}, "Ta 5d": {"electrons_per_atom": 4.0, "centre_eV": -1.71, "lower_mark_eV": -3.7, "upper_mark_eV": -0.3}, "Nb 4d": {"electrons_per_atom": 4.4, "centre_eV": -1.67, "lower_mark_eV": -3.6, "upper_mark_eV": -0.3}}, "states_at_the_fermi_level_per_eV_per_atom": 1.39, "mean_states_per_eV_per_atom_in_ranges_from_the_fermi_level": {"−1.5 to 0 eV": 1.52, "−0.3 to 0 eV": 1.54, "0 to 0.3 eV": 1.19, "0 to 1.5 eV": 0.69}, "shares_at_the_fermi_level_percent": {"Ta 5d": 59, "Ti 3d": 14, "Nb 4d": 10, "the rest": 16}, "states_at_the_fermi_level_per_eV_per_atom_of_its_element": {"Ti 3d": 1.6, "Ta 5d": 1.1, "Nb 4d": 1.14}}, "ground_state": {"method": "r²SCAN", "program": "our DFT code", "energy_above_hull_meV_per_atom": 38, "magnetic_order": "antiferromagnetic"}, "notes_on_the_results": {"notes": ["Within 1.5 eV of the Fermi level the density of states, per eV and atom and averaged over about 0.1 eV, is highest (1.72) at −1.40 eV. It stays above half of that from −1.73 to +0.58 eV, which reaches beyond those 1.5 eV. Within 1.5 eV of the Fermi level it is lowest (0.27) at +1.15 eV."]}, "run_times": {"this_property": ["Our DFT code, r²SCAN single point with density of states (16 atoms, 6×6×6 k-mesh, 10×10×10 k-mesh for the density of states, spin-polarised): 2.4 min on 16 vCPUs (AMD EPYC)."]}}